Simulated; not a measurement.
{"formula": "LaTl3", "space_group": "Pm-3m", "property": "plasma frequency and Fermi velocity", "method": {"name": "r²SCAN", "program": "The DFT code and BoltzTraP2 26.3.1", "known_error": "In our tests on 28 metals, its plasma frequencies missed the measured ones by 13% in the median and were mostly too high, most of all in the magnets Fe and FeSn, at 1.7 and 2.6 times the measured."}, "notes": ["BoltzTraP2 interpolated the bands from 1120 irreducible k-points. The sums over the Fermi surface are at 300 K, without spin–orbit coupling. The plasma frequency is Drude's, unscreened. All electrons are taken to have one mean free path λ, which isn't calculated. Correlations that make electrons heavier are left out."], "caution": "The crystal's structure or ground state is in some doubt; see the notes after the results.", "structure": {"cell": {"a": 4.863}, "sites": [["La", "1a", 0, 0, 0], ["Tl", "3c", 0, 0.5, 0.5]], "relaxed_in": "r²SCAN", "starting_structure": "a calculated one from the Materials Project"}, "values": {"plasma_frequency_eV": 5.58, "rms_fermi_velocity_1e5_m_per_s": 7.91, "resistivity_times_mean_free_path_1e-16_ohm_m2": 13.5}, "ground_state": {"method": "r²SCAN", "program": "dft", "energy_above_hull_meV_per_atom": 0, "magnetic_order": "none"}, "notes_on_the_results": {"notes": ["The remaining notes are on the crystal's structure and ground state.", "Learned potentials relaxed some other structures of this formula and put them higher, and DFT didn't calculate them, so one may still be lower.", "Spin–orbit coupling takes the ground state's density of states at the Fermi level from 0.54 to 0.67 per eV per atom."]}, "run_times": {"this_property": ["r²SCAN single point with band energies, 8 runs (4 atoms, 500 k-points): from 5 s (bands at 85 k-points) to 16 s (bands at 320 k-points) on 4 vCPUs (AMD EPYC), summing to 89 s.", "r²SCAN single point with band energies (4 atoms, 500 k-points, bands at 1,120 k-points): 9 s on 16 vCPUs (AMD EPYC).", "BoltzTraP2, band interpolation and Boltzmann transport, 5 runs (4 atoms, 3 bands): from 10 s (85 irreducible k-points) to 30 s (1,120 irreducible k-points) on 4 vCPUs (AMD EPYC), summing to 74 s.", "Together these used 13 vCPU-minutes."]}}